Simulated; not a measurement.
{"title": "On δ-ZnCl₂(100), one Zn atom takes 2 SMe₂", "sort": "ligand addition", "process": "A model of a step in thermal atomic layer etching. Materials and reagents are varied systematically, so this pair needn't be a known or workable etch.", "surface": "δ-ZnCl₂(100). The reacting atom is one of the top Zn atoms, chosen for its low coordination. It starts with 4 Cl as neighbours, of which no Cl is terminal.", "notation": "Each energy is that of its equation's right side less the left, so it's negative where energy is released. What isn't in square brackets is a gas. SMe₂ is dimethyl sulfide.", "series": [{"series": "On chlorides, heavier halides and chlorinated surfaces, a metal atom takes 2 SMe₂", "what_changes": "the surface", "here": "δ-ZnCl₂(100)"}, {"series": "On δ-ZnCl₂(100), one Zn atom takes 2 of a neutral base", "what_changes": "the ligand", "here": "SMe₂"}, {"series": "On δ-ZnCl₂(100), one Zn atom takes one SMe₂ after another", "what_changes": "their number", "here": 2}], "method": {"slab": "The slab was cut from the crystal, at r²SCAN+rVV10's lattice, as a stoichiometric and nonpolar one whose ending the learned potential PET-MAD chose. Both its sides were relaxed in r²SCAN+rVV10 before its lowest atoms were held. For this record DFT relaxed all but the 25 held atoms of the slab's 72 (Zn₂₄Cl₄₈), in a periodic cell of 14.26 by 14.26 Å at 64° (1.82 nm²) that is 30 Å high.", "dft": "Plane-wave PAW DFT in our DFT code, with a cutoff of 570 eV (around which the plane waves fade out), the Γ point alone, Gaussian smearing of 0.02 eV and a dipole correction. Each gas is one molecule in a box, at the same cutoff. Structures were converged on r²SCAN+rVV10's own forces, to 0.03 eV/Å unless a doubt says otherwise, by our optimiser, in which a learned potential only chooses the next point. Each energy is then a single point with a search for lower electronic states, magnetic ones included. The values in HSE06-D3(BJ), rev-vdW-DF2, RPBE and ωB97M-V are such single points on r²SCAN+rVV10's structures, and not those methods' own minima or saddles. RPBE has no dispersion term, so can put a state that dispersion binds, as it does a large adsorbed molecule, far too high.", "search": "Each changed surface was searched with the potential PET-MAD-S 1.6, learned from r²SCAN without spin, with D3(BJ) added, in 144 to 960 relaxations from random starts, short hot dynamics, ligands placed anew and hops of anions. Only forms in which every ligand is whole and bonded to the reacting atom, and no other metal atom has moved by over 1.6 Å, were counted. Those counts include a deeper search, from new starts and with more moves of anions, for the surface with 2 SMe₂ on its Zn atom and the surface without its Zn atom and 2 Cl. The vacancy was also searched without the limit on moves. More starts were then made from these states' forms and their relatives' (with other ligands, or more or fewer, on this slab or a like one), and most were first relaxed and ranked with a second learned potential. Such a start led DFT to the given form of [the surface with 2 SMe₂ on its Zn atom]. This record's counts and times leave out that ranking, and the starts that weren't kept. Molecules' shapes and spins were searched with the learned potential OrbMol-v2. DFT relaxed the lowest one or few of each, and its own lowest is given. A lower form may exist.", "crystal": "The bulk crystal is ZnCl₂ in the space group Pna2_1, relaxed in r²SCAN+rVV10, with a 4×3×4 mesh of k-points."}, "known_errors": ["This sort of step hasn't been checked against measurements on surfaces.", "A search with twice the effort and another seed led DFT to a form of one of the changed surfaces over 0.1 eV lower in 11 of 46 repeated cases (by up to 1.33 eV). Those repeats were made without any deeper search. On halides, slabs with 1.5 to 2.1 times the atoms changed 12 cases' energies by 0.076 eV on average (2.1% of their mean size), and by at most 0.22. VASP, on the same structures and where it found the same total moments, changed 26 cases' energies by 0.035 eV on average (1.3% of their mean size), and by at most 0.18. A finer k-mesh changed 24 cases' energies by 0.007 eV on average (0.2% of their mean size), and by at most 0.08.", "With two or more ligands on the atom, one search alone can miss a far lower form. ", "Molecules and crystals passed our check of the changes between like cases, against measured or tabulated enthalpies, which include the vibrations that these energies lack. r²SCAN+rVV10's mean errors, with their shares of the enthalpies' mean size, were 0.17 eV (5%) for 19 sublimations of halides, 0.10 eV (9%) for 13 gaseous dimers and adducts, 0.31 eV (33%) for 9 gas reactions that each exchange two to four F for Cl (half of it from InF₃ alone) and 0.33 eV (35%) for 4 reactions that form gaseous acetylacetonates. In the first two groups its values mostly lie above the enthalpies. On r²SCAN+rVV10's structures the four shares were 4, 8, 50 and 52% in HSE06-D3(BJ); 11, 10, 39 and 46% in rev-vdW-DF2; 43, 42, 41 and 53% in RPBE; 4, 5, 35 and 24% in ωB97M-V.", "Energies are electronic ones, extrapolated to no smearing, with no zero-point, thermal or entropy terms and no spin–orbit coupling. They hold for this slab and coverage, and the slab's size wasn't varied for this case.", "These are differences between minima. No barrier was calculated, nor any decomposition of the ligands, and each gas is the one written molecule, though some would condense or form larger ones."], "values": [{"quantity": "energy to take up the last ligand", "definition": "[the surface with 1 SMe₂ on its Zn atom] + SMe₂ → [the surface with 2 SMe₂ on its Zn atom]", "eV": {"r²SCAN+rVV10": -0.4, "HSE06-D3(BJ)": -0.41, "rev-vdW-DF2": -0.32, "RPBE": 0.43, "ωB97M-V": -0.41}, "agreement": "The 4 methods with dispersion agree on the sign, and span 0.09 eV, or 22% of r²SCAN+rVV10's value. RPBE, without dispersion, has the opposite sign to r²SCAN+rVV10."}, {"quantity": "energy for the atom to leave with its ligands", "definition": "[the surface with 2 SMe₂ on its Zn atom] → [the surface without its Zn atom and 2 Cl] + ZnCl₂(SMe₂)₂", "eV": {"r²SCAN+rVV10": 1.93, "HSE06-D3(BJ)": 2.1, "rev-vdW-DF2": 1.71, "RPBE": -0.09, "ωB97M-V": 2.05}, "agreement": "The 4 methods with dispersion agree on the sign, and span 0.39 eV, or 20% of r²SCAN+rVV10's value. RPBE, without dispersion, has the opposite sign to r²SCAN+rVV10."}, {"quantity": "energy for the atom to leave as its plain halide", "definition": "[the starting surface] → [the surface without its Zn atom and 2 Cl] + ZnCl₂", "eV": {"r²SCAN+rVV10": 2.59, "HSE06-D3(BJ)": 2.62, "rev-vdW-DF2": 2.22, "RPBE": 1.17, "ωB97M-V": 2.52}, "agreement": "The 4 methods with dispersion agree on the sign, and span 0.40 eV, or 15% of r²SCAN+rVV10's value. RPBE, without dispersion, has the same sign as r²SCAN+rVV10."}, {"quantity": "energy of the whole removal from this site", "definition": "[the starting surface] + 2 SMe₂ → [the surface without its Zn atom and 2 Cl] + ZnCl₂(SMe₂)₂", "eV": {"r²SCAN+rVV10": 0.79, "HSE06-D3(BJ)": 0.95, "rev-vdW-DF2": 0.73, "RPBE": 0.37, "ωB97M-V": 0.92}, "agreement": "The 4 methods with dispersion agree on the sign, and span 0.22 eV, or 28% of r²SCAN+rVV10's value. RPBE, without dispersion, has the same sign as r²SCAN+rVV10."}, {"quantity": "energy of the vacancy's healing", "definition": "[the surface without its Zn atom and 2 Cl] → [the surface without its Zn atom and 2 Cl, with its other metal atoms free to change sites]", "eV": {"r²SCAN+rVV10": -0.78, "HSE06-D3(BJ)": -0.8, "rev-vdW-DF2": -0.72, "RPBE": -0.49, "ωB97M-V": -0.75}, "agreement": "The 4 methods with dispersion agree on the sign, and span 0.08 eV, or 10% of r²SCAN+rVV10's value. RPBE, without dispersion, has the same sign as r²SCAN+rVV10."}, {"quantity": "energy of the whole removal from the bulk crystal", "definition": "[one Zn atom's share of the bulk crystal] + 2 SMe₂ → ZnCl₂(SMe₂)₂", "eV": {"r²SCAN+rVV10": -0.18, "HSE06-D3(BJ)": -0.05, "rev-vdW-DF2": -0.19, "RPBE": -0.36, "ωB97M-V": -0.03}, "agreement": "The 4 methods with dispersion agree on the sign, and span 0.16 eV, or 89% of r²SCAN+rVV10's value. RPBE, without dispersion, has the same sign as r²SCAN+rVV10."}], "notes": ["In the search for the surface with 2 SMe₂ on its Zn atom, the learned potential met a form 0.21 eV below the given one, in which a ligand was no longer bonded to the reacting atom, and which DFT didn't calculate. That form was passed over, so the state may be metastable.", "The energies of leaving and removal are to the vacancy at the atom's own site. Adding the energy of healing gives them once its neighbours have moved."], "states": {"about": "All of these are r²SCAN+rVV10's, unless a key names another method. An atom's number is its place in the cell, and a bonded neighbour is any atom within about 1.3 times the sum of the covalent radii. A slab's gap and edges are those of the whole thin slab at its k-points, surface states and underside included, so they aren't the material's own. Where a molecule has no bound empty level, its LUMO is a state of its box. The dipole is the whole cell's, and is positive where its positive end is on top. Numbers differ from state to state. Positions are those of the reacting atom, its ligands and their bonded neighbours, or of the atoms around a vacancy, with the vacuum along +z.", "each": [{"state": "the starting surface", "formula": "Zn₂₄Cl₄₈", "bonded_neighbours_Å": {"Zn21": "Cl45 2.27, Cl48 2.27, Cl63 2.29, Cl62 2.31"}, "bonds_that_tie_it_to_the_surface_Å": {"Zn21": [2.27, 2.27, 2.29, 2.31]}, "bader_charges_e": {"Zn21": 1.19}, "gap_eV": {"r²SCAN+rVV10": 3.82, "HSE06-D3(BJ)": 4.74}, "band_edges_from_the_vacuum_eV": {"r²SCAN+rVV10": {"highest_filled": -7.2, "lowest_empty": -3.38}, "HSE06-D3(BJ)": {"highest_filled": -7.83, "lowest_empty": -3.09}}, "dipole_e_Å": 0.49, "positions_Å": "Zn21 11.65 11.70 14.50; Cl45 13.78 12.43 14.23; Cl48 10.77 11.55 12.42; Cl62 10.35 13.33 15.52; Cl63 11.75 9.76 15.71"}, {"state": "the surface with 1 SMe₂ on its Zn atom", "formula": "Zn₂₄C₂H₆SCl₄₈", "other_starts_relaxed_by_dft_lie_higher_by_eV": [0.06], "bonded_neighbours_Å": {"Zn21": "Cl45 2.34, Cl62 2.39, Cl63 2.40, Cl48 2.44, S73 2.48"}, "bonds_that_tie_it_to_the_surface_Å": {"Zn21": [2.34, 2.39, 2.4, 2.44]}, "ligands'_bonds_to_metal_atoms_Å": ["SMe₂: S73–Zn21 2.48"], "rise_from_its_starting_place_Å": 0.57, "bader_charges_e": {"Zn21": 1.18, "S73": 0.01, "sum over the ligands": 0.17}, "gap_eV": {"r²SCAN+rVV10": 3.78, "HSE06-D3(BJ)": 4.64}, "dipole_e_Å": 0.98}, {"state": "the surface with 2 SMe₂ on its Zn atom", "formula": "Zn₂₄C₄H₁₂S₂Cl₄₈", "other_starts_relaxed_by_dft_lie_higher_by_eV": [0.09, 0.1, 0.15], "bonded_neighbours_Å": {"Zn21": "Cl48 2.43, Cl63 2.46, Cl62 2.46, Cl45 2.62, S73 2.48, S82 2.64"}, "bonds_that_tie_it_to_the_surface_Å": {"Zn21": [2.43, 2.46, 2.46, 2.62]}, "ligands'_bonds_to_metal_atoms_Å": ["SMe₂: S73–Zn21 2.48", "SMe₂: S82–Zn21 2.64"], "rise_from_its_starting_place_Å": 1.02, "bader_charges_e": {"Zn21": 1.16, "S73": -0.02, "S82": 0.0, "sum over the ligands": 0.27}, "gap_eV": {"r²SCAN+rVV10": 3.52, "HSE06-D3(BJ)": 4.38}, "band_edges_from_the_vacuum_eV": {"r²SCAN+rVV10": {"highest_filled": -5.9, "lowest_empty": -2.38}, "HSE06-D3(BJ)": {"highest_filled": -6.48, "lowest_empty": -2.1}}, "dipole_e_Å": 1.47, "positions_Å": "Zn21 11.31 11.83 15.52; Cl45 13.62 12.41 14.42; Cl48 10.72 11.82 13.17; Cl62 10.33 14.07 15.76; Cl63 11.73 9.42 15.84; S73 12.46 12.16 17.70; C74 13.15 13.83 17.67; C75 13.99 11.21 17.65; H76 12.32 14.53 17.67; H77 13.74 13.96 16.76; H78 13.76 13.96 18.56; H79 13.73 10.16 17.62; H80 14.56 11.43 18.55; H81 14.56 11.47 16.75; S82 8.97 11.26 16.61; C83 8.90 9.64 17.41; C84 8.77 12.28 18.09; H85 9.69 9.55 18.16; H86 7.92 9.53 17.88; H87 9.03 8.88 16.65; H88 8.69 13.31 17.77; H89 9.61 12.16 18.76; H90 7.84 11.98 18.58"}, {"state": "SMe₂", "formula": "C₂H₆S", "bader_charges_e": {"S1": 0.01}}, {"state": "the surface without its Zn atom and 2 Cl", "formula": "Zn₂₃Cl₄₆", "other_starts_relaxed_by_dft_lie_higher_by_eV": [0.04, 0.05, 0.1, 0.15, 0.31], "bonded_neighbours_Å": {"Cl47": "Zn15 2.44, Zn20 2.44, Zn19 2.46", "Cl44": "Zn15 2.26, Zn16 2.30", "Zn15": "Cl40 2.25, Cl41 2.26, Cl44 2.26, Cl47 2.44", "Zn19": "Cl57 2.24, Cl51 2.25, Cl55 2.25, Cl47 2.46", "Zn16": "Cl39 2.25, Cl60 2.26, Cl44 2.30, Cl59 2.32", "Zn11": "Cl38 2.26, Cl45 2.29, Cl58 2.29, Cl35 2.30", "Cl60": "Zn16 2.26, Zn9 2.28", "Zn9": "Cl33 2.26, Cl60 2.28, Cl42 2.30, Cl56 2.31"}, "gap_eV": {"r²SCAN+rVV10": 3.77, "HSE06-D3(BJ)": 4.7}, "dipole_e_Å": 0.41, "positions_Å": "Zn9 18.07 11.44 13.93; Zn11 4.97 19.63 13.51; Zn15 12.40 14.30 13.36; Zn16 15.79 14.43 14.36; Zn19 8.75 14.84 13.84; Cl44 13.97 13.02 14.37; Cl47 10.38 13.01 13.81; Cl60 17.35 13.09 15.32"}, {"state": "ZnCl₂(SMe₂)₂", "formula": "ZnC₄H₁₂S₂Cl₂", "other_starts_relaxed_by_dft_lie_higher_by_eV": [0.08], "bonded_neighbours_Å": {"Zn1": "Cl3 2.19, Cl2 2.19, S4 2.41, S13 2.41"}, "bader_charges_e": {"Zn1": 1.06, "Cl2": -0.68, "Cl3": -0.68, "S4": -0.01, "S13": -0.01}, "homo_lumo_gap_eV": {"r²SCAN+rVV10": 5.44, "HSE06-D3(BJ)": 6.2}, "positions_Å": "Zn1 9.95 8.26 8.37; Cl2 10.35 9.27 6.47; Cl3 9.35 6.18 8.67; S4 11.97 8.49 9.67; C5 12.66 10.05 9.07; C6 12.91 7.31 8.68; H7 12.50 10.13 8.00; H8 13.72 10.10 9.32; H9 12.13 10.85 9.58; H10 12.48 6.34 8.86; H11 12.82 7.57 7.62; H12 13.96 7.33 8.99; S13 8.23 9.60 9.40; C14 7.62 8.52 10.72; C15 7.01 9.26 8.12; H16 7.60 7.49 10.37; H17 6.63 8.86 11.03; H18 8.31 8.61 11.55; H19 7.36 9.76 7.21; H20 6.94 8.19 7.94; H21 6.04 9.67 8.42"}, {"state": "ZnCl₂", "formula": "ZnCl₂", "bonded_neighbours_Å": {"Zn1": "Cl3 2.05, Cl2 2.05"}, "bader_charges_e": {"Zn1": 1.09, "Cl3": -0.55}}, {"state": "the surface without its Zn atom and 2 Cl, with its other metal atoms free to change sites", "formula": "Zn₂₃Cl₄₆", "other_starts_relaxed_by_dft_lie_higher_by_eV": [0.44, 0.49], "bonded_neighbours_Å": {"Zn15": "Cl60 2.26, Cl59 2.27, Cl39 2.27, Cl40 2.28", "Cl60": "Zn20 2.25, Zn15 2.26", "Cl59": "Zn15 2.27, Zn19 2.27", "Zn20": "Cl60 2.25, Cl47 2.27, Cl49 2.27, Cl46 2.28", "Zn11": "Cl43 2.25, Cl45 2.27, Cl52 2.28, Cl56 2.31", "Cl45": "Zn10 2.27, Zn11 2.27", "Zn14": "Cl48 2.27, Cl38 2.28, Cl61 2.30, Cl58 2.31", "Zn10": "Cl51 2.25, Cl32 2.26, Cl45 2.27, Cl33 2.27"}, "gap_eV": {"r²SCAN+rVV10": 3.81, "HSE06-D3(BJ)": 4.74}, "dipole_e_Å": 0.57}]}, "run_times": ["r²SCAN+rVV10 relaxation in our DFT code, with the learned potential PET-MAD choosing the steps, 17 runs (69 to 90 atoms): 26 to 180 s each on 16 vCPUs (AMD EPYC, AMD EPYC 9755, Intel Xeon, Intel Xeon 6975P-C, Intel Xeon Platinum 8488C).", "r²SCAN+rVV10 single point in our DFT code, with a search for lower electronic states, 17 runs (69 to 90 atoms): 45 to 171 s each on 16 vCPUs (AMD EPYC, AMD EPYC 9755, Intel Xeon 6975P-C).", "search for low forms with the learned potential PET-MAD and D3(BJ), 7 runs (69 to 90 atoms): 638 to 3,080 s each on 16 vCPUs (AMD EPYC, Intel Xeon).", "search for low forms with the learned potential PET-MAD and D3(BJ) (72 atoms): 1,075 s on 32 vCPUs (AMD EPYC).", "rev-vdW-DF2 single point in our DFT code, with a search for lower electronic states, 5 runs (69 to 90 atoms): 39 to 130 s each on 16 vCPUs (AMD EPYC, AMD EPYC 9755, Intel Xeon).", "RPBE single point in our DFT code, with a search for lower electronic states, 5 runs (69 to 90 atoms): 20 to 98 s each on 16 vCPUs (AMD EPYC, AMD EPYC 9755, Intel Xeon).", "HSE06-D3(BJ) single point in our DFT code, with a search for lower electronic states, 3 runs (72 to 90 atoms): 16 to 17 s each on one H100.", "ωB97M-V single point in our DFT code, with a search for lower electronic states, 2 runs (69 to 72 atoms): 34 to 36 s each on one H200.", "ωB97M-V single point in our DFT code, with a search for lower electronic states, 2 runs (81 to 90 atoms): 41 to 45 s each on one H100.", "search for a molecule's low forms with the learned potential OrbMol-v2, 3 runs (3 to 21 atoms): 12 to 79 s each on 8 vCPUs (AMD EPYC, Intel Xeon).", "r²SCAN+rVV10 relaxation of a molecule in our DFT code, with the learned potential OrbMol-v2 choosing the steps, 4 runs (3 to 21 atoms): 16 to 156 s each on 16 vCPUs (AMD EPYC, Intel Xeon).", "r²SCAN+rVV10 single point of a molecule in our DFT code, with a search for lower electronic states, 2 runs (3 to 9 atoms): 41 s each on 8 vCPUs (AMD EPYC).", "rev-vdW-DF2 single point of a molecule in our DFT code, with a search for lower electronic states, 2 runs (3 to 9 atoms): 22 to 23 s each on 8 vCPUs (AMD EPYC).", "RPBE single point of a molecule in our DFT code, with a search for lower electronic states, 2 runs (3 to 9 atoms): 10 to 12 s each on 8 vCPUs (AMD EPYC).", "HSE06-D3(BJ) single point of a molecule in our DFT code, with a search for lower electronic states, 2 runs (3 to 9 atoms): 24 to 29 s each on 8 vCPUs (AMD EPYC).", "ωB97M-V single point of a molecule in our DFT code, with a search for lower electronic states, 2 runs (3 to 9 atoms): 72 to 81 s each on 8 vCPUs (AMD EPYC).", "HSE06-D3(BJ) single point in our DFT code, with a search for lower electronic states (69 atoms): 200 s on 16 vCPUs (AMD EPYC).", "ωB97M-V single point in our DFT code, with a search for lower electronic states (69 atoms): 724 s on 16 vCPUs (AMD EPYC).", "r²SCAN+rVV10 single point of a molecule in our DFT code, with a search for lower electronic states, 2 runs (21 atoms): 87 to 158 s each on 16 vCPUs (Intel Xeon).", "rev-vdW-DF2 single point of a molecule in our DFT code, with a search for lower electronic states (21 atoms): 31 s on 16 vCPUs (AMD EPYC).", "RPBE single point of a molecule in our DFT code, with a search for lower electronic states (21 atoms): 24 s on 16 vCPUs (Intel Xeon).", "HSE06-D3(BJ) single point of a molecule in our DFT code, with a search for lower electronic states (21 atoms): 13 s on one H100.", "ωB97M-V single point of a molecule in our DFT code, with a search for lower electronic states (21 atoms): 26 s on one H100.", "HSE06-D3(BJ) single point in our DFT code, with a search for lower electronic states (69 atoms): 14 s on one H200.", "r²SCAN+rVV10 single point of the bulk crystal in our DFT code, with a search for lower electronic states (12 atoms): 8 s on 16 vCPUs (AMD EPYC).", "rev-vdW-DF2 single point of the bulk crystal in our DFT code, with a search for lower electronic states (12 atoms): 7 s on 16 vCPUs (AMD EPYC).", "RPBE single point of the bulk crystal in our DFT code, with a search for lower electronic states (12 atoms): 6 s on 16 vCPUs (AMD EPYC).", "HSE06-D3(BJ) single point of the bulk crystal in our DFT code, with a search for lower electronic states (12 atoms): 15 s on one H200.", "ωB97M-V single point of the bulk crystal in our DFT code, with a search for lower electronic states (12 atoms): 20 s on one H200."]}